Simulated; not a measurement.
{"formula": "TiGe2O6", "space_group": "C2/c", "property": "phonon spectrum", "method": {"name": "harmonic phonons by finite displacements in r²SCAN", "program": "The DFT code for the forces and phonopy 4.13 for the interpolation, with our own scripts for the force constants and sums", "known_error": "In our tests of r²SCAN on insulators without moments, the highest optical frequency at Γ, without any longitudinal shift, was typically 1.3% from the measured one (91 crystals) and the entropy at 298 K 1.2% (62), with nine in ten within about 6 and 4%, but one soft polar mode was 30% too low."}, "notes": ["The force constants are from frozen waves at 6 distinct wavevectors, on a superlattice that is at least 11 Å across.", "The LO–TO splitting is from Born charges and ε∞ found by perturbation theory with r²SCAN.", "The optical frequencies at Γ are without the shift of the longitudinal modes.", "The sums over the modes are given whether or not the crystal survives to each temperature, and leave out anharmonicity and thermal expansion.", "An instability between the calculated wavevectors could be missed, as could a weak one to a uniform strain.", "The Debye temperature is that of a Debye spectrum with the same mean frequency, and can lie far from the usual one, which rests on the sound waves.", "The dispersion's lines are in the reciprocal axes of the conventional cell, and run from Γ up to the wave that doubles the primitive cell. A point with * is interpolated, which is least sure for the lowest branches, and can make a real mode imaginary. At ζ = 0 the longitudinal modes have their shift for that direction.", "Wavevectors q are in the reciprocal axes of the conventional cell.", "The remaining notes are on the crystal's structure and ground state.", "In a wide-gap oxide of Ti, V, Nb, Ta, Mo or W, the gap in r²SCAN is typically 0 to 15% below the measured edge of absorption, by our tests."], "structure": {"cell": {"a": 9.968, "b": 8.89, "c": 5.554, "beta": 109.84}, "sites": [["Ti", "4e", 0, 0.1019, 0.25], ["Ge", "8f", 0.2049, 0.4139, 0.2571], ["O", "8f", 0.1075, 0.0681, 0.6252], ["O", "8f", 0.1346, 0.4768, 0.9442], ["O", "8f", 0.1418, 0.23, 0.2448]], "relaxed_in": "r²SCAN", "starting_structure": "a calculated one from the Alexandria database"}, "values": {"has_imaginary_modes": false, "highest_frequency_cm-1": 995, "optical_frequencies_at_gamma_cm-1": [63, 75, 95, 133, 155, 165, 170, 173, 193, 193, 203, 203, 204, 216, 242, 243, 257, 262, 264, 294, 312, 316, 324, 341, 360, 391, 416, 422, 428, 430, 440, 490, 494, 516, 524, 536, 549, 550, 555, 672, 690, 744, 763, 789, 839, 860, 883, 886, 921, 976, 981], "highest_longitudinal_frequency_at_gamma_cm-1": 995, "frequencies_at_zone_boundary_cm-1": {"q = (1, 0, 0)": [25, 33, 88, 89, 101, 104, 135, 149, 152, 168, 194, 195, 202, 204, 239, 239, 243, 246, 249, 262, 276, 295, 296, 306, 315, 320, 341, 353, 356, 388, 427, 430, 436, 464, 466, 483, 488, 541, 546, 554, 565, 582, 688, 709, 743, 785, 825, 858, 877, 886, 896, 978, 981, 987], "q = (1/2, 1/2, 1/2)": [28, 77, 77, 103, 108, 140, 143, 154, 182, 186, 196, 200, 208, 210, 211, 218, 226, 236, 238, 244, 262, 285, 287, 300, 308, 331, 341, 354, 383, 405, 424, 443, 450, 453, 495, 508, 510, 524, 534, 550, 556, 563, 682, 694, 755, 768, 802, 804, 882, 887, 958, 965, 972, 983], "q = (1/2, 1/2, 0)": [57, 58, 74, 81, 92, 120, 130, 141, 151, 163, 174, 175, 191, 218, 221, 223, 231, 243, 256, 264, 275, 278, 298, 301, 321, 328, 335, 350, 374, 402, 431, 434, 438, 460, 475, 494, 503, 529, 546, 559, 559, 567, 687, 739, 745, 768, 788, 857, 883, 885, 916, 958, 982, 984], "q = (1, 0, 1/2)": [66, 66, 113, 113, 138, 138, 152, 152, 176, 176, 196, 196, 206, 206, 210, 210, 231, 231, 262, 262, 282, 282, 308, 308, 316, 316, 346, 346, 381, 381, 441, 441, 449, 449, 482, 482, 512, 512, 537, 537, 569, 569, 697, 697, 768, 768, 805, 805, 888, 888, 971, 971, 973, 973], "q = (0, 0, 1/2)": [86, 86, 104, 104, 115, 115, 140, 140, 156, 156, 188, 188, 201, 201, 216, 216, 232, 232, 238, 238, 278, 278, 290, 290, 315, 315, 356, 356, 404, 404, 435, 435, 446, 446, 510, 510, 520, 520, 550, 550, 551, 551, 689, 689, 754, 754, 799, 799, 881, 881, 957, 957, 975, 975]}, "dispersion_cm-1": {"(ζ, 0, 0)": {"ζ = 0": [0, 0, 0, 63, 76, 95, 133, 155, 165, 173, 182, 193, 193, 203, 204, 216, 241, 242, 243, 257, 262, 264, 294, 312, 316, 324, 341, 367, 391, 416, 422, 428, 435, 440, 490, 516, 524, 529, 537, 549, 550, 555, 690, 744, 763, 787, 789, 860, 880, 886, 921, 922, 976, 981], "ζ = 1/2*": [49, 51, 62, 68, 93, 100, 135, 140, 141, 170, 171, 199, 200, 216, 219, 232, 236, 247, 251, 260, 260, 285, 290, 306, 321, 328, 329, 367, 368, 406, 421, 430, 447, 451, 481, 495, 502, 538, 545, 549, 561, 564, 686, 732, 746, 785, 810, 863, 879, 885, 900, 959, 976, 984], "ζ = 1": [25, 33, 88, 89, 101, 104, 135, 149, 152, 168, 194, 195, 202, 204, 239, 239, 243, 246, 249, 262, 276, 295, 296, 306, 315, 320, 341, 353, 356, 388, 427, 430, 436, 464, 466, 483, 488, 541, 546, 554, 565, 582, 688, 709, 743, 785, 825, 858, 877, 886, 896, 978, 981, 987]}, "(0, ζ, 0)": {"ζ = 0": [0, 0, 0, 63, 75, 95, 133, 155, 165, 170, 175, 193, 193, 203, 204, 209, 216, 242, 245, 257, 263, 264, 294, 312, 324, 341, 342, 360, 394, 416, 428, 430, 434, 440, 490, 494, 524, 536, 549, 550, 554, 611, 672, 690, 744, 763, 789, 839, 883, 886, 921, 968, 981, 995], "ζ = 1/2*": [23, 69, 73, 87, 94, 110, 139, 143, 162, 170, 176, 183, 196, 203, 213, 222, 226, 246, 256, 262, 264, 275, 302, 312, 314, 333, 339, 351, 376, 401, 423, 430, 443, 454, 475, 486, 507, 539, 549, 551, 559, 600, 687, 689, 744, 783, 789, 859, 885, 885, 898, 971, 980, 992], "ζ = 1": [25, 33, 88, 89, 101, 104, 135, 149, 152, 168, 194, 195, 202, 204, 239, 239, 243, 246, 249, 262, 276, 295, 296, 306, 315, 320, 341, 353, 356, 388, 427, 430, 436, 464, 466, 483, 488, 541, 546, 554, 565, 582, 688, 709, 743, 785, 825, 858, 877, 886, 896, 978, 981, 987]}, "(0, 0, ζ)": {"ζ = 0": [0, 0, 0, 63, 76, 95, 133, 155, 165, 171, 173, 193, 193, 203, 203, 208, 216, 242, 243, 262, 264, 265, 294, 312, 316, 324, 341, 391, 400, 416, 422, 428, 440, 481, 490, 516, 523, 524, 549, 550, 553, 555, 690, 696, 744, 763, 789, 841, 860, 886, 921, 962, 976, 981], "ζ = 1/4*": [48, 58, 79, 84, 117, 121, 132, 141, 150, 168, 171, 194, 194, 204, 216, 218, 222, 224, 235, 251, 268, 274, 291, 306, 319, 328, 336, 380, 403, 403, 426, 431, 445, 471, 497, 516, 517, 522, 542, 546, 557, 559, 689, 693, 747, 761, 791, 819, 866, 903, 920, 968, 974, 979], "ζ = 1/2": [86, 86, 104, 104, 115, 115, 140, 140, 156, 156, 188, 188, 201, 201, 216, 216, 232, 232, 238, 238, 278, 278, 290, 290, 315, 315, 356, 356, 404, 404, 435, 435, 446, 446, 510, 510, 520, 520, 550, 550, 551, 551, 689, 689, 754, 754, 799, 799, 881, 881, 957, 957, 975, 975]}}, "density_of_states": {"bin_width_cm-1": 50, "percent_of_modes": [1, 6, 7, 9, 11, 8, 7, 5, 6, 5, 7, 5, 0, 3, 2, 4, 2, 4, 2, 6]}, "mean_frequency_cm-1": 422, "mean_frequency_by_element_cm-1": {"Ti": 332, "Ge": 298, "O": 478}, "debye_temperature_of_the_mean_frequency_K": 809, "widest_gap_cm-1": 61, "branch_groups": [{"branches": 42, "range_cm-1": [0, 611], "kinetic_energy_percent": {"O": 60, "Ge": 26, "Ti": 14}}, {"branches": 12, "range_cm-1": [672, 995], "kinetic_energy_percent": {"O": 90}}], "zero_point_energy_meV_per_atom": 78.4, "vibrational_free_energy_meV_per_atom": {"50 K": 78, "100 K": 77, "200 K": 69, "298 K": 54, "600 K": -26, "1000 K": -185}, "vibrational_entropy_J_per_K_mol_atoms": {"50 K": 1.2, "100 K": 4.4, "200 K": 11.5, "298 K": 17.8, "600 K": 32.0, "1000 K": 43.8}, "isochoric_heat_capacity_J_per_K_mol_atoms": {"50 K": 2.6, "100 K": 7.0, "200 K": 13.7, "298 K": 17.6, "600 K": 22.4, "1000 K": 23.9}, "isochoric_specific_heat_at_298_K_J_per_g_K": 0.548, "mean_on_site_force_constant_N_per_m": {"Ti": 393, "Ge": 585, "O": 288}, "rms_displacement_along_one_axis_at_298_K_Å": {"Ti": 0.072, "Ge": 0.079, "O": 0.107}, "rms_displacement_along_one_axis_at_0_K_Å": {"Ti": 0.039, "Ge": 0.037, "O": 0.06}, "rms_displacement_by_axis_at_298_K_Å": {"Ti": {"a": 0.07, "b": 0.071, "c": 0.077}, "Ge": {"a": 0.072, "b": 0.091, "c": 0.072}, "O": {"a": 0.099, "b": 0.122, "c": 0.101}}}, "ground_state": {"method": "r²SCAN", "program": "dft", "energy_above_hull_meV_per_atom": 51, "magnetic_order": "none"}, "notes_on_the_results": {"notes": ["The zone's boundary is listed only where a wave doubles the cell. The softest mode there has 53% of its kinetic energy on O and 47% on Ge. O moves furthest."]}, "run_times": {"this_property": ["r²SCAN single point, 29 runs (18 atoms, 4×4×4 k-mesh): 18 to 29 s each on 4 vCPUs (AMD EPYC), summing to 12 min.", "r²SCAN single point, 96 runs (36 atoms, 32 k-points): 17 to 25 s each on 16 vCPUs (AMD EPYC), summing to 33 min.", "r²SCAN DFPT permittivity and Born charges with their ground state (18 atoms, 36 k-points, further k-points of its own for the field's response): 14 s on 16 vCPUs (AMD EPYC).", "phonopy, phonon spectrum and thermal properties from given force constants (18 atoms): 11 s on 4 vCPUs (Intel Xeon).", "phonopy, phonon density of states from given force constants (18 atoms): 4 s on 4 vCPUs (Intel Xeon).", "phonopy, phonon dispersion from given force constants (18 atoms): 2 s on 4 vCPUs (Intel Xeon).", "Together these used 9.6 vCPU-hours."]}}